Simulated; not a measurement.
{"formula": "W2Mn3Si", "space_group": "R-3m", "property": "Bader charges", "method": {"name": "r²SCAN, with Bader's analysis of the density", "program": "our DFT code", "known_error": "In our tests on over 100 crystals, our DFT code's and VASP's mean charges of an element differed by 0.01 e in the median, and by about 0.3 e at most, in perchlorates, where our DFT code's match a calculation with all the electrons."}, "notes": ["A Bader charge is not an oxidation state: in a salt it's usually smaller, and in an alloy it also counts how the atoms share the space.", "Our own script averages the atoms' charges, and gives any maximum of the density on a bond between two like atoms of a non-metal or metalloid to those atoms.", "Electrons between the atoms, as in an electride, count as an atom's unless the density has a maximum there.", "The values leave out spin–orbit coupling.", "The remaining notes are on the crystal's structure and ground state.", "r²SCAN can give a metal moments that are too large, or that the real one lacks, and can choose the wrong order."], "structure": {"cell": {"a": 4.761, "c": 11.652}, "sites": [["W", "6c", 0, 0, 0.3748], ["Mn", "9d", 0.5, 0, 0.5], ["Si", "3a", 0, 0, 0]], "relaxed_in": "r²SCAN", "starting_structure": "a calculated one from the Alexandria database"}, "values": {"mean_charges_e": {"W": 0.25, "Mn": 0.0, "Si": -0.5}, "mean_basin_volumes_Å3": {"W": 15.8, "Mn": 10.6, "Si": 12.8}}, "ground_state": {"method": "r²SCAN", "program": "our DFT code", "energy_above_hull_meV_per_atom": 50, "magnetic_order": "antiferromagnetic"}, "run_times": {"this_property": ["Our DFT code, r²SCAN single point with Bader charges (12 atoms, 784 k-points, spin-polarised): 23 s on 16 vCPUs (AMD EPYC)."]}}